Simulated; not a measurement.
{"formula": "YCuSnSe3", "space_group": "P2_1/m", "property": "phonon spectrum", "method": {"name": "harmonic phonons by finite displacements in r²SCAN", "program": "The DFT code for the forces and phonopy 4.13 for the dynamical matrices, with our own scripts for the force constants, their interpolation and the sums", "known_error": "In our tests of r²SCAN on insulators without moments, the highest optical frequency at Γ, without any longitudinal shift, was typically 1.3% from the measured one (91 crystals) and the entropy at 298 K 1.2% (62), with nine in ten within about 6 and 4%, but one soft polar mode was 30% too low. Those tests had phonopy's usual interpolation, and not this one, which hasn't been tested against measurement. It's least sure for the softest sound waves, which it can make too stiff or too soft, and so for the displacements, above all in layers, chains or molecules."}, "notes": ["The force constants are from frozen waves at 8 distinct wavevectors, on a superlattice that is at least 8 Å across.", "The LO–TO splitting is from Born charges and ε∞ found by perturbation theory with r²SCAN.", "The optical frequencies at Γ are without the shift of the longitudinal modes.", "On a superlattice under 10 Å across the displacements may be off by 5% or more, since it has few of the long waves on which they rest.", "The sums over the modes are given whether or not the crystal survives to each temperature, and leave out anharmonicity and thermal expansion.", "An instability between the calculated wavevectors could be missed, as could a weak one to a uniform strain.", "The Debye temperature is that of a Debye spectrum with the same mean frequency, and can lie far from the usual one, which rests on the sound waves.", "Wavevectors q are in the reciprocal axes of the conventional cell.", "The values leave out spin–orbit coupling.", "The remaining notes are on the crystal's structure and ground state.", "r²SCAN puts Cu's and Ag's filled d levels too high, so such a compound's gap is typically 0.6 to 1.1 eV too narrow, and can close."], "values": {"has_imaginary_modes": false, "highest_frequency_cm-1": 225, "optical_frequencies_at_gamma_cm-1": [42, 48, 56, 56, 58, 65, 66, 67, 75, 80, 89, 89, 109, 117, 126, 127, 140, 142, 149, 149, 155, 156, 156, 160, 161, 177, 178, 180, 183, 187, 188, 193, 204], "highest_longitudinal_frequency_at_gamma_cm-1": 225, "frequencies_at_zone_boundary_cm-1": {"q = (0, 0, 1/2)": [13, 34, 45, 48, 49, 53, 56, 58, 59, 62, 67, 74, 77, 91, 93, 116, 119, 122, 128, 139, 143, 152, 152, 154, 156, 159, 168, 168, 170, 176, 180, 182, 183, 193, 197, 216], "q = (0, 1/2, 0)": [22, 22, 30, 30, 50, 50, 57, 57, 66, 66, 77, 77, 84, 84, 112, 112, 115, 115, 127, 127, 141, 141, 155, 155, 159, 159, 166, 166, 178, 178, 186, 186, 190, 190, 216, 216], "q = (0, 1/2, 1/2)": [38, 38, 42, 42, 51, 51, 56, 56, 64, 64, 73, 73, 81, 81, 109, 109, 125, 125, 128, 128, 139, 139, 156, 156, 161, 161, 165, 165, 168, 168, 178, 178, 199, 199, 207, 207], "q = (1/2, 0, 0)": [44, 50, 54, 56, 61, 68, 68, 73, 74, 76, 79, 80, 86, 86, 97, 128, 129, 130, 132, 140, 148, 150, 156, 157, 160, 163, 164, 170, 172, 175, 178, 178, 181, 185, 193, 195], "q = (1/2, 0, 1/2)": [45, 50, 51, 55, 55, 66, 68, 71, 75, 81, 83, 85, 86, 89, 91, 127, 130, 131, 132, 142, 152, 153, 154, 158, 161, 161, 164, 169, 172, 173, 175, 178, 180, 183, 192, 195], "q = (1/2, 1/2, 1/2)": [47, 47, 53, 53, 61, 61, 71, 71, 82, 82, 84, 84, 88, 88, 112, 112, 129, 129, 131, 131, 154, 154, 158, 158, 159, 159, 163, 163, 169, 169, 182, 182, 186, 186, 193, 193], "q = (1/2, 1/2, 0)": [48, 48, 54, 54, 63, 63, 71, 71, 78, 78, 84, 84, 86, 86, 112, 112, 128, 128, 134, 134, 149, 149, 158, 158, 160, 160, 164, 164, 169, 169, 182, 182, 188, 188, 194, 194]}, "dispersion_cm-1": {"(ζ, 0, 0)": {"ζ = 0": [0, 0, 0, 42, 48, 56, 56, 58, 65, 67, 68, 77, 80, 89, 89, 109, 119, 126, 127, 139, 142, 149, 149, 155, 155, 160, 161, 177, 178, 180, 183, 187, 188, 189, 203, 210], "ζ = 1/4*": [39, 39, 50, 54, 58, 59, 68, 68, 74, 76, 81, 81, 85, 86, 89, 116, 122, 124, 128, 141, 146, 151, 152, 156, 159, 161, 165, 172, 175, 176, 178, 181, 182, 187, 191, 205], "ζ = 1/2": [44, 50, 54, 56, 61, 68, 68, 73, 74, 76, 79, 80, 86, 86, 97, 128, 129, 130, 132, 140, 148, 150, 156, 157, 160, 163, 164, 170, 172, 175, 178, 178, 181, 185, 193, 195]}, "(0, ζ, 0)": {"ζ = 0": [0, 0, 0, 45, 48, 56, 56, 58, 65, 66, 67, 75, 80, 89, 92, 114, 117, 126, 127, 139, 142, 149, 155, 155, 156, 160, 161, 171, 177, 178, 183, 185, 188, 193, 204, 223], "ζ = 1/4*": [11, 16, 26, 41, 42, 55, 56, 57, 66, 67, 72, 76, 80, 88, 97, 115, 116, 126, 127, 134, 140, 143, 155, 155, 157, 160, 163, 169, 177, 178, 184, 187, 188, 192, 208, 221], "ζ = 1/2": [22, 22, 30, 30, 50, 50, 57, 57, 66, 66, 77, 77, 84, 84, 112, 112, 115, 115, 127, 127, 141, 141, 155, 155, 159, 159, 166, 166, 178, 178, 186, 186, 190, 190, 216, 216]}, "(0, 0, ζ)": {"ζ = 0": [0, 0, 0, 42, 48, 56, 58, 59, 65, 67, 67, 80, 83, 89, 89, 109, 126, 127, 127, 139, 144, 149, 151, 155, 155, 156, 160, 175, 177, 178, 180, 183, 187, 188, 200, 222], "ζ = 1/4*": [14, 25, 38, 44, 47, 53, 56, 59, 61, 63, 67, 75, 82, 89, 91, 115, 123, 124, 128, 139, 146, 150, 151, 155, 156, 158, 162, 170, 172, 179, 180, 182, 183, 195, 198, 218], "ζ = 1/2": [13, 34, 45, 48, 49, 53, 56, 58, 59, 62, 67, 74, 77, 91, 93, 116, 119, 122, 128, 139, 143, 152, 152, 154, 156, 159, 168, 168, 170, 176, 180, 182, 183, 193, 197, 216]}}, "density_of_states": {"bin_width_cm-1": 20, "percent_of_modes": [0, 3, 12, 16, 10, 3, 11, 14, 17, 12, 2, 0]}, "mean_frequency_cm-1": 121, "mean_frequency_by_element_cm-1": {"Y": 136, "Cu": 106, "Sn": 82, "Se": 134}, "debye_temperature_of_the_mean_frequency_K": 233, "widest_gap_cm-1": 0, "zero_point_energy_meV_per_atom": 22.6, "vibrational_free_energy_meV_per_atom": {"50 K": 21, "100 K": 15, "200 K": -11, "298 K": -49, "600 K": -208, "1000 K": -480}, "vibrational_entropy_J_per_K_mol_atoms": {"50 K": 6.6, "100 K": 17.1, "200 K": 32.0, "298 K": 41.5, "600 K": 58.6, "1000 K": 71.3}, "isochoric_heat_capacity_J_per_K_mol_atoms": {"50 K": 11.0, "100 K": 19.1, "200 K": 23.2, "298 K": 24.1, "600 K": 24.7, "1000 K": 24.9}, "isochoric_specific_heat_at_298_K_J_per_g_K": 0.285, "mean_on_site_force_constant_N_per_m": {"Y": 110, "Cu": 52, "Sn": 59, "Se": 94}, "rms_displacement_along_one_axis_at_298_K_Å": {"Y": 0.101, "Cu": 0.141, "Sn": 0.132, "Se": 0.106}, "rms_displacement_along_one_axis_at_0_K_Å": {"Y": 0.042, "Cu": 0.056, "Sn": 0.046, "Se": 0.044}, "rms_displacement_by_axis_at_298_K_Å": {"Y": {"a": 0.092, "b": 0.098, "c": 0.11}, "Cu": {"a": 0.151, "b": 0.124, "c": 0.135}, "Sn": {"a": 0.111, "b": 0.155, "c": 0.121}, "Se": {"a": 0.103, "b": 0.112, "c": 0.102}}}, "structure": {"cell": {"a": 4.146, "b": 10.649, "c": 6.991, "beta": 106.7}, "sites": [["Y", "2a", 0, 0, 0], ["Cu", "2e", 0.4377, 0.25, 0.9417], ["Sn", "2e", 0.6023, 0.25, 0.5153], ["Se", "2e", 0.0638, 0.25, 0.158], ["Se", "4f", 0.3651, 0.0658, 0.724]], "relaxed_in": "r²SCAN", "starting_structure": "a calculated one from the Alexandria database"}, "ground_state": {"method": "r²SCAN", "program": "dft", "energy_above_hull_meV_per_atom": 31, "magnetic_order": "none"}, "notes_on_the_results": {"notes": ["For the interpolation, each force constant, apart from the dipoles' part, which is summed by Ewald's method, is shared among its pair's periodic images, with weights that fall as the seventh power of their distance, and the shares are then adjusted to meet Born and Huang's conditions of rotational invariance and zero stress. That leaves the modes at the superlattice's own wavevectors as they were calculated.", "The zone's boundary is listed only where a wave doubles the cell. The softest mode there has 39% of its kinetic energy on Se, 38% on Sn and 17% on Y, and moves the atoms mostly along b. Sn moves furthest.", "The spectrum has no gap wider than 6 cm⁻¹.", "The dispersion's lines are in the reciprocal axes of the conventional cell, and run from Γ up to the wave that doubles the primitive cell. A point with * is interpolated, which is least sure for the lowest branches, and can make a real mode imaginary, or an imaginary one real. At ζ = 0 the longitudinal modes have their shift for that direction. On a superlattice under 10 Å across, a low mode with * can be off by half or more, as one was in our test of HfVGe."]}, "run_times": {"this_property": ["r²SCAN single point (12 atoms, 96 k-points): 35 s on 4 vCPUs (Intel Xeon).", "r²SCAN single point, 96 runs: from 7 s (12 atoms, 96 k-points) to 65 s (24 atoms, 48 k-points) on 16 vCPUs, summing to 55 min.", "r²SCAN DFPT permittivity and Born charges with their ground state (12 atoms, 56 k-points, further k-points of its own for the field's response): 1.9 min on 16 vCPUs (Intel Xeon).", "phonopy, phonon spectrum and thermal properties from given force constants (12 atoms): 2 s on 4 vCPUs (AMD EPYC).", "phonopy, phonon spectrum and thermal properties from given force constants (12 atoms): 19 s on 1 vCPU (Intel Xeon).", "phonopy, phonon density of states from given force constants (12 atoms): 6 s on 1 vCPU (Intel Xeon).", "phonopy, phonon dispersion from given force constants (12 atoms): 1 s on 1 vCPU (Intel Xeon).", "Together these used 15 vCPU-hours."]}}